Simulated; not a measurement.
{"formula": "ScTi2Zn9", "space_group": "R-3m", "property": "electric field gradients and quadrupole couplings", "method": {"name": "r²SCAN", "program": "dft", "known_error": "In our tests on 74 crystals, none a known magnet or with a U, 83 quadrupole couplings lay typically 10% from the measured ones, but small ones can be far off, and in four salts with nearly degenerate d orbitals Fe's Mössbauer splittings were mostly 1.6 to 3 times too large."}, "notes": ["The gradients are for atoms at rest. Vzz is the tensor's principal value of largest size. A coupling is the size of eQVzz/h, for the isotope's tabulated quadrupole moment Q (Stone, IAEA, INDC(NDS)-0833, 2021). A site's number counts its element's sites in the structure's order.", "The gradients are those of the magnetic state, whose order, uneven filling of the orbitals or slight distortion can give a site a gradient or an asymmetry that the structure's symmetry forbids. Where it makes a site's atoms differ, the largest is given. An NQR line leaves out the hyperfine field of that order, which would split it.", "The remaining notes are on the crystal's structure and ground state.", "r²SCAN can give a metal moments that are too large, or that the real one lacks, and can choose the wrong order."], "caution": "Some of these results are doubtful; see the notes after them.", "structure": {"cell": {"a": 5.06, "c": 24.578}, "sites": [["Sc", "3a", 0, 0, 0], ["Ti", "6c", 0, 0, 0.1473], ["Zn", "3b", 0, 0, 0.5], ["Zn", "6c", 0, 0, 0.3348], ["Zn", "18h", 0.1635, 0.8365, 0.2479]], "relaxed_in": "r²SCAN", "starting_structure": "a calculated one from the Alexandria database"}, "values": {"sites": {"Sc": {"Vzz_1e21_V_per_m2": 0.5, "asymmetry": 0.0, "Vzz_axis": "along c", "isotope": "45Sc", "quadrupole_coupling_size_MHz": 2.69, "highest_NQR_line_MHz": 0.576}, "Ti": {"Vzz_1e21_V_per_m2": 0.67, "asymmetry": 0.0, "isotope": "49Ti", "quadrupole_coupling_size_MHz": 3.98, "highest_NQR_line_MHz": 0.853}, "Zn1": {"Vzz_1e21_V_per_m2": 1.97, "asymmetry": 0.0, "isotope": "67Zn", "quadrupole_coupling_size_MHz": 5.81, "highest_NQR_line_MHz": 1.74}, "Zn2": {"Vzz_1e21_V_per_m2": -2.49, "asymmetry": 0.0, "isotope": "67Zn", "quadrupole_coupling_size_MHz": 7.36, "highest_NQR_line_MHz": 2.21}, "Zn3": {"Vzz_1e21_V_per_m2": 0.97, "asymmetry": 0.35, "isotope": "67Zn", "quadrupole_coupling_size_MHz": 2.85, "highest_NQR_line_MHz": 0.837}}}, "ground_state": {"method": "r²SCAN", "program": "dft", "energy_above_hull_meV_per_atom": 12, "magnetic_order": "ferromagnetic"}, "notes_on_the_results": {"notes": ["At Sc, a coarser mesh of k-points changes the gradient by 6%.", "At Ti, Zn1, Zn2 and Zn3, a coarser mesh of k-points may change the gradient by up to a quarter, or by 0.04 × 10²¹ V/m² where it is small."]}, "run_times": {"this_property": ["r²SCAN single point with electric field gradients, 2 runs (12 atoms, spin-polarised): 28 s (500 k-points) and 54 s (1,323 k-points) on 16 vCPUs (AMD EPYC)."]}}